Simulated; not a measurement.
{"formula": "InSbS3", "space_group": "Pnma", "property": "barrier to an ion's migration", "of": {"ion": "In", "charge": 3, "mechanism": "interstitial", "path": "the easiest"}, "method": {"name": "HSE06 in a supercell, on paths from nudged elastic bands in the learned potential PET-OMat", "program": "The DFT code, with UPET 0.3.1 and ASE 3.30 for the paths", "known_error": "In our tests on 21 barriers of charged defects in insulators, nearly all of them vacancies, HSE06 missed the measured one by 0.16 eV on average and was too low in 17, where r²SCAN missed by 0.13 eV; none of those had a charge of over 2, for which supercells err more."}, "notes": ["The barrier is the least energy, above the lowest form of one isolated interstitial, at which the hops that were found join into an endless path. The energy to make the interstitial, its binding to other defects, and zero-point motion are left out.", "HSE06 samples the supercell's whole zone with one special k-point.", "Within one search, any second potential only recalculates the energies, with no atom moved, and its figures aren't given here.", "The search follows a limited number of forms and hops, and can miss a lower path.", "Fixed settings of the search for hops, unless a run says otherwise: BFGS relaxes the defect's forms to 0.015 eV/Å or for 150 steps, whichever comes first. A band starts with 5 to 9 images between its ends, and has springs of 1 eV/Å² and the improved tangent. FIRE moves it to 0.3 eV/Å or for 25 steps, and then, with its top image climbing and looser limits for the others, to 0.04 eV/Å or for 80 steps. A band that passes a resting place is split there. A top image that hasn't settled is then moved on its own, by BFGS. A hop is given up if its ends relax to other places, if over 0.12 eV/Å is left on its top image, or if an atom jumps over 2.2 Å between images. In a larger cell BFGS relaxes each form and saddle to 0.01 eV/Å or for 110 steps, with a saddle kept from moving along its band. Any band still running 120 minutes into the search is stopped, and so is any relaxation at 180 minutes.", "Fixed settings of DFT's correction of a hop: it takes up to 10 quasi-Newton steps, which start from the potential's force constants and move no atom over 0.2 Å. They end once the next is predicted to change the energy by under 0.02 eV, or 0.06 after the last that is allowed, and that change is added. A saddle whose first forces reach 0.15 eV/Å (rms) is also tested by a step off it, if any step is left. HSE06 takes its own such steps after the semilocal functional's, from that one's geometry and force constants wherever it has settled the cell.", "The values leave out spin–orbit coupling.", "The remaining notes are on the crystal's structure and ground state.", "The gap in r²SCAN+rVV10 is typically 20 to 30% too narrow, by our tests."], "caution": "Some of these results are doubtful; see the notes after them.", "values": {"barrier_eV": 0.44, "path_crosses_the_crystal": "along b", "hops_calculated_in_DFT": [{"between": "form C and form B", "length_Å": 2.2, "saddle_above_the_lowest_form_eV": 0.44}, {"between": "form B and form A", "length_Å": 2.41, "direction": "in the ac plane", "saddle_above_the_lowest_form_eV": 1.29}], "energy_above_the_lowest_form_eV": {"form C": 0.0, "form B": 0.24, "form A": 0.98}, "neighbours_of_the_moving_ion": {"at_the_limiting_saddle": "3 S at 2.35 to 2.43 Å and 2 Sb at 3.27 to 3.82 Å", "nearest_other_atom_there": "In at 3.33 Å", "nearest_S_there_had_they_not_moved": "2.07 to 2.38 Å"}, "by_the_learned_potential_alone": {"barrier_without_size_correction_eV": 0.43, "energies_along_the_limiting_hop_without_size_correction_eV": [0.33, 0.41, 0.43, 0.38, 0.18, 0.06, 0.01], "limiting_hop_bows_by_Å": 0.5}}, "structure": {"cell": {"a": 9.325, "b": 3.824, "c": 13.277}, "sites": [["In", "4c", 0.1526, 0.25, 0.0438], ["Sb", "4c", 0.0268, 0.25, 0.6505], ["S", "4c", 0.001, 0.25, 0.8833], ["S", "4c", 0.1587, 0.25, 0.484], ["S", "4c", 0.3094, 0.25, 0.2082]], "relaxed_in": "r²SCAN+rVV10", "starting_structure": "a calculated one from the Materials Project"}, "ground_state": {"method": "r²SCAN+rVV10", "program": "dft", "energy_above_hull_meV_per_atom": 0, "magnetic_order": "none"}, "notes_on_the_results": {"notes": ["The supercell has 80 atoms and repeats every 12.1 Å, with the crystal's lattice held. The interstitial is made by adding In³⁺, against a uniform background charge, so no polaron goes with it. A real interstitial may take a lower charge than that. The lattice is r²SCAN+rVV10's, and HSE06's own could give another barrier. Nothing is added to HSE06 for the dispersion forces that the ground state's method has. PET-MAD was tried first, but didn't reach the saddle of a hop that might decide the barrier. The potential has no notion of charge, so its own energies may be those of another charge.", "The potential's own values and the hops' lengths come from structures that the learned potential PET-OMat relaxed and DFT didn't. The potential was trained on PBE, and has no notion of charge.", "As the potential relaxes it in this supercell, without DFT, the interstitial can rest in several forms. Form A is at (0.01, 0.75, 0.40), with 3 S at 2.54 Å and 1 Sb at 2.80 Å (1 atom of Sb has moved 2.1 Å). Form B, which is 0.01 eV higher, is at (0.24, 0.75, 0.31), with 5 S at 2.65 to 3.05 Å and 1 Sb at 2.97 Å. Form C, which is 0.33 eV higher, is at (0.34, 0.25, 0.35), with 4 S at 2.38 to 2.48 Å and 3 In at 3.37 to 3.44 Å. Form D, which is 0.56 eV higher, is at (0.13, 0.25, 0.26), with 3 S at 2.53 to 2.88 Å and 2 Sb at 3.00 Å. As DFT relaxed form A, an atom moved 0.8 Å, so its energy may be another form's.", "The barrier isn't corrected for the strain between the defect and its periodic copies, which is often worth 0.1 eV. The potential's correction, from a cell of 320 atoms (20.2 Å), wasn't applied, since the potential is too far from HSE06 here.", "For comparison, r²SCAN+rVV10 by the DFT code puts the limiting saddle 0.40 eV above the same form of the interstitial, in the same supercell, where HSE06 has 0.44.", "On the interstitial as r²SCAN+rVV10 had relaxed it, HSE06 found forces of 0.19 eV/Å (rms), and took 1 step, which moved atoms by up to 0.07 Å. On the saddle as r²SCAN+rVV10 had relaxed it, HSE06 found forces of 0.19 eV/Å (rms), and took 2 steps, which moved atoms by up to 0.06 Å.", "The remaining notes are on the crystal's structure and ground state.", "Learned potentials relaxed some other structures of this formula and put them higher, and DFT didn't calculate them, so one may still be lower."]}, "run_times": {"this_property": ["HSE06 single point, 21 runs: from 23 s (20 atoms, 12 k-points) to 2.2 min (81 atoms, 1 k-point, charged cell) on 16 vCPUs, summing to 34 min.", "r²SCAN+rVV10 single point (20 atoms, 12 k-points): 11 s on 4 vCPUs (AMD EPYC).", "r²SCAN+rVV10 single point, 37 runs (81 atoms, 1 k-point, charged cell): 11 to 22 s each on 16 vCPUs, summing to 9.1 min.", "The learned potential PET-MAD, relaxations and nudged elastic bands for an interstitial's hops (81 atoms, at least 18 paths, minima and saddles relaxed again with 321 atoms): 63 min on 16 vCPUs (AMD EPYC).", "The learned potential PET-OMat, relaxations and nudged elastic bands for an interstitial's hops (81 atoms, at least 12 paths, minima and saddles relaxed again with 321 atoms): 35 min on 16 vCPUs (Intel Xeon).", "The learned potential PET-OMat, finite-difference Hessian to precondition DFT's steps, 5 runs (81 atoms): 36 to 39 s each on 4 vCPUs (Intel Xeon), summing to 3.1 min.", "Together these used 38 vCPU-hours."]}}